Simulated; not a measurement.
{"formula": "Pr5Ni6In11", "space_group": "Cmmm", "property": "surface energy and work function", "of": {"face": "(0 1 0)", "terminations": ["2 Ni, with 2 In at 0.25 Å beneath it as cut", "Ni, with PrIn5 at 1.34 Å beneath it as cut"]}, "method": {"name": "r²SCAN on a slab", "program": "our DFT code", "known_error": "In our r²SCAN tests, work functions were 0.2 eV too low on average and up to 0.7 (37 faces of 16 crystals), and five elements' mean surface energies within 21% of measurement; compounds' are untested."}, "notes": ["The slab has no spin, so any moment that Ni would take up at the face is left out.", "The surface stress is rough: in our test on one face of a metal, it went from 0.8 to 1.9 N/m with the mesh and the thickness.", "The cut breaks 17.0 Pr–In (3.23 to 3.60 Å), 12.4 Pr–Ni (3.22 to 3.23 Å), 9.3 In–In (3.15 to 3.17 Å) and 4.6 Ni–In (2.59 to 2.67 Å) bonds per nm², for the two new faces together.", "The slab's two sides differ, so its energy and stress are their means, and any pair of numbers is in the order of the terminations.", "The slab is bare and stoichiometric. A learned potential (PET-OMat) chose its cut and starting positions, from which r²SCAN relaxed it, with its middle held. A reconstruction may have been missed, and no other thickness was tried.", "The remaining notes are on the crystal's structure and ground state.", "Pr is calculated as trivalent, with its 4f electrons held in the core, so their moment and levels are left out. Its PAW file is pslibrary's, regenerated with an added f projector that was set by agreement with VASP."], "values": {"mean_surface_energy_J_per_m2": 1.14, "work_function_eV": [3.67, 3.89], "mean_tensile_surface_stress_averaged_over_directions_N_per_m": 1.0, "outer_atoms_move_out_from_slab_middle_A": [{"Ni": -0.28}, {"Ni": -0.3}]}, "structure": {"cell": {"a": 14.638, "b": 14.64, "c": 4.417}, "sites": [["Pr", "2a", 0, 0, 0], ["Pr", "8q", 0.1378, 0.3273, 0.5], ["Ni", "4i", 0, 0.4084, 0], ["Ni", "8q", 0.083, 0.1384, 0.5], ["In", "2c", 0.5, 0, 0.5], ["In", "4g", 0.339, 0, 0], ["In", "4h", 0.1931, 0, 0.5], ["In", "4i", 0, 0.2259, 0], ["In", "8p", 0.1906, 0.1555, 0]], "relaxed_in": "r²SCAN", "starting_structure": "a calculated one from the Materials Project", "slab": {"atoms": 44, "thickness_A": 14.6, "surface_cell": {"a": 4.42, "b": 14.64, "gamma": 90.0}}}, "ground_state": {"method": "r²SCAN", "program": "our DFT code", "energy_above_hull_meV_per_atom": 0, "magnetic_order_without_4f_moments": "none"}, "notes_on_the_results": {"notes": ["Another cut of this face gives 1.15 J/m², as the mean of its two sides.", "Another cut of this face gives 1.16 J/m²."]}, "run_times": {"this_property": ["The learned potential PET-OMat, first guess at the structure, which DFT may not use (22 atoms): 9 s on 4 vCPUs (AMD EPYC).", "The learned potential PET-OMat, screening and relaxations of candidate slabs, 3 runs (at most 112 atoms): from 46 s (1 face) to 2.4 min (13 faces) on 16 vCPUs, summing to 4.5 min.", "Our DFT code, r²SCAN relaxation in a fixed cell, 6 runs (cell with vacuum): from 53 s to 3.4 min (both of those: 44 atoms, 27 k-points, 6 steps) on 16 vCPUs (Intel Xeon), summing to 9.4 min.", "Our DFT code, r²SCAN single point, 10 runs: from 47 s (22 atoms, 78 k-points, cell with vacuum) to 3.1 min (44 atoms, 52 k-points, cell with vacuum) on 16 vCPUs (Intel Xeon), summing to 18 min.", "Together these used 8.4 vCPU-hours.", "These runs were for 6 cuts of its faces together."]}}